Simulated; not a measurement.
{"formula": "La4Mn3TiO12", "space_group": "P-1", "property": "orbital make-up of the electronic states", "method": {"name": "r²SCAN+U (U = 1.7 eV on Mn and 1.4 eV on Ti), with Löwdin's projections of the states", "program": "our DFT code", "known_error": "In our tests on eleven compounds of Cr to Ni, VASP's U, which acts on other orbitals than our DFT code's, gave the d states 1 to 9 points more of the valence edge, in one made the lowest empty state another band's, and moved the d states' centre up by up to 0.4 eV and the anion's p down by up to 0.6 in the five where those were compared, while another choice of orbitals often changes a share by 10 to 60% of itself."}, "notes": ["Our DFT code projects the states on free atoms' orbitals, made orthogonal by Löwdin's method, and our own script averages over energy, so counts and shares are approximate.", "A shell's centre is the mean energy of the middle 80% of its filled states, over all its element's atoms, and its marks are the means around their 10% and 90% points. Its count includes its share of the bonds, so a formally empty shell has one too.", "What a shell has below the lowest energy that is counted, as in the 2s bands of N, O and F, is left out, so its count can be short.", "Energies are from the valence-band top, and states are counted down to −12 eV. A shell may have gaps between its marks, so its centre is a mean and needn't be a level. Weight in a distant band can pull a mark far out, and the centre too.", "The U lowers the filled states of the shell that it acts on and raises the empty ones, so these figures depend on its size.", "The shares of the highest filled and the lowest empty state are means over any states that are degenerate with them. Those within 0.3 eV can differ, since a flatter band nearby can outweigh that state.", "The rest of the states lies in shells that aren't named, such as most elements' outer s, or in no orbital, as between the atoms. Most metals' empty p shells aren't projected on, so their neighbours' counts and shares take in part of that weight.", "The d shell of La is wide enough to take in part of the neighbours' states, so its weight in the filled states can be too high.", "The f shell of La is empty in the free atom, so its count is mixed in from other states, and its weight in the filled states depends much on the projection.", "The remaining notes are on the crystal's structure and ground state.", "In our tests on oxides, the gap in r²SCAN with a U missed measured ones by 0.5 eV on average, and was about as often too wide as too narrow.", "r²SCAN+U can choose the wrong magnetic order, or give one to a crystal that really has none."], "caution": "The crystal's structure or ground state is in some doubt; see the notes after the results.", "structure": {"cell": {"a": 5.575, "b": 5.716, "c": 7.865, "alpha": 90.49, "beta": 90.17, "gamma": 89.68}, "sites": [["La", "2i", 0.0112, 0.5487, 0.7527], ["La", "2i", 0.4938, 0.0428, 0.7544], ["Mn", "1a", 0, 0, 0], ["Mn", "1b", 0, 0, 0.5], ["Mn", "1e", 0.5, 0.5, 0], ["Ti", "1h", 0.5, 0.5, 0.5], ["O", "2i", 0.0794, 0.0195, 0.2402], ["O", "2i", 0.2182, 0.3068, 0.5425], ["O", "2i", 0.2275, 0.3059, 0.9574], ["O", "2i", 0.282, 0.7997, 0.9577], ["O", "2i", 0.3074, 0.7824, 0.546], ["O", "2i", 0.4154, 0.5214, 0.2555]], "relaxed_in": "r²SCAN+U (U = 1.7 eV on Mn and 1.4 eV on Ti)", "starting_structure": "a guess, made by putting other elements into another crystal's structure, and relaxing or resizing it with learned potentials"}, "values": {"filled_shells": {"La 5d": {"electrons_per_atom": 1.1, "centre_eV": -4.37, "lower_mark_eV": -5.9, "upper_mark_eV": -2.6}, "La 4f": {"electrons_per_atom": 0.2, "centre_eV": -3.4, "lower_mark_eV": -5.3, "upper_mark_eV": -2.2}, "Mn 3d": {"electrons_per_atom": 5.0, "centre_eV": -3.85, "lower_mark_eV": -6.1, "upper_mark_eV": -1.1}, "Ti 3d": {"electrons_per_atom": 1.9, "centre_eV": -4.8, "lower_mark_eV": -5.9, "upper_mark_eV": -2.7}, "O 2p": {"electrons_per_atom": 4.9, "centre_eV": -3.87, "lower_mark_eV": -5.8, "upper_mark_eV": -2.3}}, "shares_within_0.3_eV_of_the_valence_band_top_percent": {"Mn 3d": 50, "O 2p": 42, "La 5d": 1, "Ti 3d": 1, "La 4f": 1, "the rest": 5}, "shares_within_0.3_eV_of_the_conduction_band_bottom_percent": {"Mn 3d": 50, "O 2p": 35, "Ti 3d": 4, "La 5d": 2, "La 4f": 1, "the rest": 8}, "shares_of_the_highest_filled_state_percent": {"Mn 3d": 51, "O 2p": 44, "La 5d": 1, "La 4f": 1, "the rest": 4}, "shares_of_the_lowest_empty_state_percent": {"Mn 3d": 51, "O 2p": 32, "Ti 3d": 6, "La 5d": 2, "La 4f": 1, "the rest": 9}, "other_spins_edge_below_the_valence_band_top_eV": 2.12, "other_spins_edge_above_the_conduction_band_bottom_eV": 1.34, "top_and_bottom_have_opposite_spins": false}, "ground_state": {"method": "r²SCAN+U", "program": "our DFT code", "energy_above_hull_meV_per_atom": 0, "magnetic_order": "ferromagnetic"}, "notes_on_the_results": {"notes": ["The remaining notes are on the crystal's structure and ground state.", "The electrons with a U may settle in several states, and this is the lowest that a search found in this cell."]}, "run_times": {"this_property": ["Our DFT code, r²SCAN+U single point with density of states (20 atoms, 120 k-points, 700-point k-mesh for the density of states, spin-polarised): 5.0 min on 16 vCPUs (AMD EPYC)."]}}